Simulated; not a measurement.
{"formula": "Ca2MnGa3", "space_group": "Cmcm", "property": "electric field gradients and quadrupole couplings", "method": {"name": "r²SCAN", "program": "dft", "known_error": "In our tests on 74 crystals, none a known magnet or with a U, 83 quadrupole couplings lay typically 10% from the measured ones, but small ones can be far off, and in four salts with nearly degenerate d orbitals Fe's Mössbauer splittings were mostly 1.6 to 3 times too large."}, "notes": ["The gradients are for atoms at rest. Vzz is the tensor's principal value of largest size. A coupling is the size of eQVzz/h, for the isotope's tabulated quadrupole moment Q (Stone, IAEA, INDC(NDS)-0833, 2021). A site's number counts its element's sites in the structure's order.", "The gradients are those of the magnetic state, whose order, uneven filling of the orbitals or slight distortion can give a site a gradient or an asymmetry that the structure's symmetry forbids. Where it makes a site's atoms differ, the largest is given. An NQR line leaves out the hyperfine field of that order, which would split it.", "The remaining notes are on the crystal's structure and ground state.", "r²SCAN can give a metal moments that are too large, or that the real one lacks, and can choose the wrong order."], "caution": "Some of these results are doubtful; see the notes after them.", "values": {"sites": {"Ca": {"Vzz_1e21_V_per_m2": 1.36, "asymmetry": 0.42, "isotope": "43Ca", "quadrupole_coupling_size_MHz": 1.34, "highest_NQR_line_MHz": 0.282}, "Mn": {"Vzz_1e21_V_per_m2": -0.93, "asymmetry": 0.42, "isotope": "55Mn", "quadrupole_coupling_size_MHz": 7.44, "highest_NQR_line_MHz": 2.16}, "Ga1": {"Vzz_1e21_V_per_m2": -9.18, "asymmetry": 0.32, "Vzz_axis": "at 30° to its shortest bond (to Mn)", "isotope": "69Ga", "quadrupole_coupling_size_MHz": 38.0, "highest_NQR_line_MHz": 19.3}, "Ga2": {"Vzz_1e21_V_per_m2": -6.16, "asymmetry": 0.23, "Vzz_axis": "along b", "isotope": "69Ga", "quadrupole_coupling_size_MHz": 25.5, "highest_NQR_line_MHz": 12.9}}}, "structure": {"cell": {"a": 5.695, "b": 9.184, "c": 9.244}, "sites": [["Ca", "8f", 0, 0.3333, 0.0669], ["Mn", "4c", 0, 0.8513, 0.25], ["Ga", "4a", 0, 0, 0], ["Ga", "8g", 0.2339, 0.5943, 0.25]], "relaxed_in": "r²SCAN", "starting_structure": "a guess, made by putting other elements into another crystal's structure, and relaxing or resizing it with learned potentials"}, "ground_state": {"method": "r²SCAN", "program": "dft", "energy_above_hull_meV_per_atom": 37, "magnetic_order": "antiferromagnetic"}, "notes_on_the_results": {"notes": ["By Löwdin's projections, Ga1's p orbital along the axis of Vzz holds 1.05 electrons, and the two across it 0.73 each on average; Ga2's p orbital along the axis of Vzz holds 0.99 electrons, and the two across it 0.76 each on average. These counts move charge from anions to cations, so they compare only between sites with like neighbours, and to about 0.03 electron. In our tests such counts followed large changes of a gradient, but not always those of about 10%.", "At Ca and Mn, a coarser mesh of k-points may change the gradient by up to a quarter, or by 0.04 × 10²¹ V/m² where it is small."]}, "run_times": {"this_property": ["r²SCAN single point with electric field gradients, 2 runs (24 atoms, spin-polarised): 1.7 min (400 k-points) and 2.6 min (180 k-points) on 16 vCPUs (Intel Xeon).", "r²SCAN single point (24 atoms, 180 k-points, spin-polarised): 2.4 min on 16 vCPUs (Intel Xeon).", "Together these used 1.8 vCPU-hours."]}}